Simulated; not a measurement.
{"formula": "Rb2MnH6", "space_group": "Fm-3m", "property": "relaxed structure and formation energy", "method": {"name": "r²SCAN", "program": "dft", "known_error": "On compounds other than oxides and halides in our tests, it missed measured formation enthalpies by 0.06 eV per atom and volumes by 1.6% on average. Its competing phases and elements may have used any of our builds. Put on one zero, their energies agreed within 0.13 meV per atom in nine of ten, but about one magnetic run in fifty ended in another state."}, "notes": ["A learned potential took the relaxation's first steps, and DFT finished it. No distortion of lower symmetry was looked for, except any that an order of spins or orbitals brings, so the crystal may be unstable against one.", "The hull is built from a list of measured and predicted phases of these elements, in the same method. Most of those were relaxed by a learned potential and then loosely by DFT, which in a few left the potential's cell as it was.", "In our tests the cohesive energies of 22 transition metals missed by 0.4 eV per atom on average, and a compound carries its elements' errors in proportion.", "The formation energy leaves out zero-point energy, which matters with so much hydrogen.", "The formation energy is relative to bcc Rb, antiferromagnetic δ-Mn (lower in r²SCAN than its usual form) and H₂ molecules.", "Our list of phases has no other structure of this formula, so none was compared.", "Its gap is called direct or indirect in the zone of the magnetic cell, which is twice as large as the crystal's primitive cell and folds its bands.", "r²SCAN can choose the wrong magnetic order, or give one to a crystal that really has none."], "caution": "Some of these results are doubtful; see the notes after them.", "values": {"formation_energy_eV_per_atom": -0.212, "energy_above_hull_meV_per_atom": 0, "cohesive_energy_eV_per_atom": 2.29, "band_gap_eV": 3.73, "gap_is_direct": true, "least_direct_gap_eV": 3.73, "density_g_per_cm3": 2.49, "volume_Å3_per_atom": 17.17, "magnetic_order": "antiferromagnetic", "kind_of_order_is_decided_in_this_method": true, "net_moment_μB_per_formula_unit": 0.0, "dimensions_of_bonding": 3, "is_polar": false, "nearest_neighbours_Å": {"Mn–H": 1.65, "Rb–H": 3.05}, "neighbours": {"Rb": "12 H at 3.05 Å [distorted RbH₁₂ cuboctahedron]", "Mn": "6 H at 1.65 Å [MnH₆ octahedron]", "H": "1 Mn at 1.65 Å and 4 Rb at 3.05 Å"}, "shortest_distances_of_other_pairs_Å": {"Rb–Mn": 3.69}, "lowest_mixture_of_other_formulas": [{"formula": "Rb2MnH5", "space_group": "P4/mmm", "share_of_atoms": 0.889, "formation_energy_eV_per_atom": -0.199, "structure_is_from": "Alexandria"}, {"formula": "H2", "share_of_atoms": 0.111}], "energy_above_that_mixture_meV_per_atom": -35}, "structure": {"cell": {"a": 8.518}, "sites": [["Rb", "8c", 0.25, 0.25, 0.25], ["Mn", "4a", 0, 0, 0], ["H", "24e", 0.1931, 0, 0]], "relaxed_in": "r²SCAN", "before_relaxation": {"source": "a calculated one from the Alexandria database", "space_group": "Fm-3m", "cell": {"a": 8.489}, "sites": [["Rb", "8c", 0.25, 0.25, 0.25], ["Mn", "4a", 0, 0, 0], ["H", "24e", 0.1951, 0, 0]]}}, "notes_on_the_results": {"notes": ["The lowest orders that were compared lie within 1 meV per magnetic atom of each other, so in this method the crystal would order only below about 10 K, if at all, unless other pairs of spins couple more strongly.", "The relaxed crystal is itself among the listed phases, one from Alexandria.", "Without a U, the gap in r²SCAN of a compound with moments on an open d shell can be several times too narrow."]}, "run_times": {"relaxation_and_ground_state": ["The learned potential PET-OMat, first guess at the structure, which DFT may not use (9 atoms): 7 s on 4 vCPUs (Intel Xeon).", "r²SCAN single point, 7 runs: from 3 s (9 atoms, 4×4×4 k-mesh, light settings) to 18 s (18 atoms, 108 k-points, spin-polarised) on 4 vCPUs, summing to 58 s.", "r²SCAN relaxation (9 atoms, 4×4×4 k-mesh, spin-polarised, 4 steps): 7 s on 4 vCPUs (Intel Xeon Platinum 8375C).", "r²SCAN single point with band energies (18 atoms, 108 k-points, bands at 64 k-points, spin-polarised): 3 s on one H100 GPU.", "r²SCAN single point with band energies, 2 runs (18 atoms, 108 k-points, spin-polarised): 18 s (bands at 9 k-points) and 35 s (bands at 54 k-points) on 4 vCPUs (Intel Xeon).", "Together these used 8.3 vCPU-minutes and 3 s of an H100."]}}